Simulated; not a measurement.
{"title": "Selective deposition: Mo(NtBu)₂(NMe₂)₂ [bis(tert-butylimido)bis(dimethylamido)molybdenum] on a layer of the inhibitor hexyne [3-hexyne] on bare W(110)", "layer": {"each_molecule_binds_by": "hexyne → C₆H₉* + ½ H₂", "molecules_in_the_full_cell": 5, "molecules_per_nm2": 3.4, "note": "The layer is taken as given here, whether or not it would form and last at a process's temperature."}, "notation": "A star marks what is bound to the surface, and an inhibitor's group is written as its formula in square brackets.", "series": [{"series": "Selective deposition: Mo(NtBu)₂(NMe₂)₂ [bis(tert-butylimido)bis(dimethylamido)molybdenum] on a layer of hexyne [3-hexyne] on each surface", "what_changes": "the surface"}, {"series": "Selective deposition: each precursor on a layer of hexyne [3-hexyne] on bare W(110)", "what_changes": "the precursor"}, {"series": "Selective deposition: Mo(NtBu)₂(NMe₂)₂ [bis(tert-butylimido)bis(dimethylamido)molybdenum] on a layer of each inhibitor on bare W(110)", "what_changes": "the inhibitor"}], "method": {"slab": "The slab was cut from the bulk crystal, with 4 atomic layers. The lowest 2 are held at the bulk's places. Its pattern was then repeated in a wider cell. Learned potentials proposed the layer's packing. For this record DFT relaxed all but the 42 held atoms of the slab's 159 (W₈₄C₃₀H₄₅), in a periodic cell of 12.94 by 12.94 Å at 118° (1.48 nm²) that is 30 Å high. Those atoms and that height are the full layer's.", "dft": "Plane-wave PAW DFT, with a cutoff of 510 eV (around which the plane waves fade out), a 2×2 mesh of k-points shifted from Γ by 0.5 and 0.5 of a step, Gaussian smearing of 0.2 eV and a dipole correction. Each gas is one molecule in a box, at the same cutoff. Structures were converged on r²SCAN+rVV10's own forces, to 0.05 eV/Å, or at worst 0.1, unless a doubt says otherwise, by our optimiser, in which a learned potential only chooses the next point. Each energy is then a single point with a search for lower electronic states, magnetic ones included. The values in optB88-vdW and rev-vdW-DF2 are such single points on r²SCAN+rVV10's structures, and not those methods' own minima or saddles.", "search": "The structures were proposed by the potential PET-MAD (PET-MAD-S 1.6, learned from r²SCAN without spin), with D3(BJ) added. For binding, the whole precursor was dropped on the layer from up to 28 starts, and the lowest were briefly annealed with the layer. A reaction's own start counts as bound too, unless the potential's way in to it has a hump that would hinder it. A lower start behind such a hump is noted, or listed as a reaction if it binds by over 1.8 eV. Each search's energies count from the lowest, in DFT, of a few forms of the layer alone, among them any lower one that it had itself made. These reactions were searched, unless a note says otherwise: the sort that is fastest on the clean face and up to two others, at the roomiest places that the layer leaves, and the likeliest of a few sorts of attack on the inhibitor. For each, the precursor was lowered into the layer from up to 28 starts, held with its bonds half made, and annealed. The lowest structures were climbed to saddles, or scanned along those bonds. Where the top was low, the precursor was also drawn back out by stages, to look for a higher point on its way in. DFT then converged the best path's top and its products, but didn't follow the path between them. A saddle has a negative curvature in DFT along the reacting bonds, and may have soft unstable motions besides. Where none was reached, the top is a structure that springs held, without the springs' energy, which can lie above or below the true saddle. Where the way in has a top too, the values are for the one whose free energy at 500 K is estimated to be higher, and each rate takes whichever is higher by its own method and temperature. A second learned potential also annealed some of the best structures, and its structure is used where DFT found that clearly lower. A lower pose or path, or another reaction altogether, may exist.", "states": "All of these are r²SCAN+rVV10's, unless a key names another method. An atom's number is its place in the cell, and a bonded neighbour is any atom within about 1.3 times the sum of the covalent radii, which at a saddle can be a mere contact. Energies count from the surface before the step, with any arriving gas far away. Atoms' moments are Hirshfeld's. The dipole is the whole cell's, and is positive where its positive end is on top. The room above a site is the mean distance to the inhibitors' nearest heavy atom from points 1.5, 3 and 4.5 Å above it, each counted up to 6 Å. Positions are those of the precursor and the atoms that hold it, with the vacuum along +z.", "rates": "Rates are by transition-state theory, from each named method's energies on r²SCAN+rVV10's structures, with a value for each temperature. The spread is the range of the methods' logarithms. rev-vdW-DF2 and optB88-vdW are close kin, so their agreement shows little. Gases are ideal, with their translation, rigid rotation, symmetry number and spin. Estimated vibrations come from a rule of ours, which turns a gas's rigid motions into soft vibrations and is fitted to calculated ones, so their prefactors are only typical ones. On 919 calculated states, most of them outside that fit, it misses the free energy's thermal part by 12% on average (about 13-fold in a rate at 280 °C), and by far more with bulky ligands, so it's shifted to match a like calculated state where there is one. For a bulky precursor that is bonded or reacting on an insulator's layer, that shift instead comes from fits of ours to how tightly its structure is held, made on about 4,000 calculated states. With each face left out in turn, they miss those states' thermal part by 5% on average (about threefold in a rate at 250 °C). They're less sure in the most crowded states, and at a top that is no saddle. On a conductor's layer the same fits are used, and are less sure, since they were made on insulators. They're corrected there by half of their mean miss on the clean face, for that precursor or else for others. Every site is taken to cover 0.2 nm², to match the calculated one, to ignore its neighbours and to trap each molecule that strikes it while it's empty. Desorption follows from that by detailed balance. “At once” marks a constant over kT/h, about 10¹³ s⁻¹, where this theory fails and no spread is given. A reaction's rate is how fast an unreacted site is converted for good, if that were its only reaction. A product can fall back until its by-product leaves, or until a further step uses it up, which is assumed to take a second. Only the time that a site spends unreacted is counted, so a rate can exceed that step's. The rate includes the wait for a molecule, so it can't exceed the collisions, and methods that all reach that limit may still differ on the barrier. Tunnelling, other conformers and a weakly bound molecule's free gliding are left out, so the spread isn't the whole error. These are single steps on an ideal face, and not rates of growth."}, "known_errors": ["This method's transition states missed our check against measurements: r²SCAN+rVV10 put 18 of 19, mostly of small molecules on silicon and metals, lower against the gas than experiments do, and was off by 0.38 eV on average (76% of their mean size, or 3.7 decades in a rate at 250 °C), and rev-vdW-DF2 by 0.30 eV (59%). A second check judged r²SCAN+rVV10's mean errors by pass marks that we fixed beforehand. Its measurements are mostly of small molecules, and its desorptions mostly of weakly bound ones, near 200 K. The 55 free-energy barriers to desorption from metals were 22% off, mostly too high, which passes, but is no better than guessing one value for all (rev-vdW-DF2 was 30% off, mostly too low, and misses). Without Au and Ag r²SCAN+rVV10's error is 32%, which would miss. The 31 on bare oxides and graphite were 18% off, which passes (rev-vdW-DF2 was 29% off, and misses). The 20 prefactors of desorption were 1.5 decades off, mostly too high, which only just passes, but is no better than guessing one value for all. The 16 free-energy barriers to a first reaction on metals were 26% off, mostly too low, which misses (rev-vdW-DF2 was 26% off, mostly too low, and misses). The 14 free-energy barriers to a layer's decomposition on metals were 51% off, mostly too high, which misses, and is no better than guessing one value for all (rev-vdW-DF2 was 50% off, and misses). The worst was four times too high, in a perfect layer that left its fragments no free site, and 3 more layers gave no value. The 10 chances that a precursor reacts at a collision were 4.2 decades off, too high in 8, which misses, and is no better than guessing one value for all (rev-vdW-DF2 was 4.0 decades off, too high in 8, and misses). About half of those references are our estimates from the dose that saturates a face, whereas the calculation is for its best site. The 12 chances that H₂ or CH₄ reacts at a collision with a metal were 1.6 decades off, too high in 12, which passes (rev-vdW-DF2 was 1.0 decades off, too high in 10, and passes). The 43 full layers' densities were 27% off, which misses. On metals the outcome was right for 42 of 43 molecules that react on heating, and 18 of 27 that leave whole, which misses. Another 5 of its slowest cases hadn't ended. No rate was checked for a precursor of Mo, Ru or Hf, on a native oxide, or for any precursor on a layer.", "The layer is one packing in a small periodic cell, on an ideal slab, and a missing molecule repeats in every cell. A real layer has a range of gaps, and boundaries and dirt, and can spread aside to make room. A co-reactant can also change it, as by hydrolysing a silane's remaining ligands. So these numbers don't say whether a real film grows. No barrier in a layer has been checked against a measurement.", "Forty cases on layers were searched again, from another seed and with twice the effort. In r²SCAN+rVV10, 76 bound states moved by 0.06 eV on average (5% of the binding), and three were lower by 0.2 to 0.9 eV. 126 reactions' tops moved by 0.15 eV (13% of their mean distance from the gas's level): 12 were lower by 0.2 to 1.3 eV, and 14 higher by 0.2 to 1.0. So the fastest rate at 250 °C moved over a hundredfold on 17 of 75 faces. Both searches share their potentials and their rules for sites, and can miss the same path.", "Outside the rates, energies are electronic ones, extrapolated to no smearing, with no zero-point, thermal or entropy terms and no spin–orbit coupling. They hold for this slab and coverage, and the slab's size wasn't varied for this case.", "These are calculated steps on ideal slabs, and no forecast of whether or where a film grows, even where the methods agree. A rule that we built on such steps called 22 of 50 published cases of selective deposition rightly (44%), where always saying “no selectivity” gets 25."], "on_the_full_layer": {"the_layer_alone": {"room_above_the_roomiest_site_Å": 2.6, "work_function_eV": 3.53, "dipole_e_Å": 1.24}, "binding": {"value": {"quantity": "adsorption energy of the whole precursor, which is negative where it binds", "eV": {"r²SCAN+rVV10": -0.86, "optB88-vdW": -1.08, "rev-vdW-DF2": -0.72}, "agreement": "The slab's 3 methods with dispersion agree on the sign, and span 0.36 eV, or 42% of r²SCAN+rVV10's value."}, "held_by": "no bond or hydrogen bond, going by distances", "shortest_distances_Å": {"its H to an inhibitor's H": 2.19}, "height_of_its_Mo_above_the_undisturbed_layer's_highest_heavy_atom_Å": 3.9, "bader_charge_of_the_bound_molecule_e": 0.02, "notes": ["optB88-vdW's values are less sure, since the program warned of the bound precursor (density in vacuum).", "rev-vdW-DF2's values are less sure, since the program warned of the bound precursor (density in vacuum)."]}, "reactions": [{"sort": "scission of its Mo–NMe₂ bond", "equation": "Mo(NtBu)₂(NMe₂)₂ → Mo(NtBu)₂(NMe₂)* + NMe₂*", "outcome": "DFT converged a saddle, which in the learned potential leads from the whole precursor to the products.", "doubts": ["Its way in between the inhibitors wasn't followed all the way from the gas, and may have a higher point.", "Some of these results are doubtful; see the notes after them."], "values": [{"quantity": "energy of the saddle, from the layer and the gas apart", "eV": {"r²SCAN+rVV10": 3.25, "optB88-vdW": 3.13, "rev-vdW-DF2": 3.4}, "agreement": "The slab's 3 methods with dispersion agree on the sign, and span 0.27 eV, or 8% of r²SCAN+rVV10's value."}, {"quantity": "barrier, from the bound precursor to the saddle", "eV": {"r²SCAN+rVV10": 4.1, "optB88-vdW": 4.21, "rev-vdW-DF2": 4.12}, "agreement": "The slab's 3 methods with dispersion span 0.11 eV, or 3% of r²SCAN+rVV10's value."}, {"quantity": "that top less the same reaction's on the clean face, each from its own reactants apart, in its own cell and at its own best site, which needn't be the same one", "eV": {"r²SCAN+rVV10": 8.69, "optB88-vdW": 7.92, "rev-vdW-DF2": 8.15}, "agreement": "The slab's 3 methods with dispersion agree on the sign, and span 0.77 eV, or 9% of r²SCAN+rVV10's value."}, {"quantity": "reaction energy with all the products on the surface, from the layer and the gas apart", "eV": {"r²SCAN+rVV10": 2.31, "optB88-vdW": 2.33, "rev-vdW-DF2": 2.58}, "agreement": "The slab's 3 methods with dispersion agree on the sign, and span 0.27 eV, or 12% of r²SCAN+rVV10's value."}], "states": [{"state": "the reaction's top", "energy_eV": 3.25, "lengths_Å": {"Mo160–N190": 2.95, "N190–W64": 2.26}, "height_of_its_Mo_above_the_undisturbed_layer's_highest_heavy_atom_Å": 1.3, "bonded_neighbours_Å": {"W64": "N190 2.26, C147 2.31, C148 2.41, 10 W at 2.77 to 3.34", "Mo160": "N179 1.74, N165 1.75, N199 1.96, H193 2.03, C189 2.63", "N190": "C189 1.42, C191 1.42, W64 2.26"}, "bader_charges_e": {"W64": 0.65, "Mo160": 2.08, "N190": -1.18}, "work_function_eV": 2.47, "dipole_e_Å": 2.11}, {"state": "the products on the surface", "energy_eV": 2.31, "lengths_Å": {"Mo160–N190": 4.54, "N190–W64": 2.17}, "height_of_its_Mo_above_the_undisturbed_layer's_highest_heavy_atom_Å": 2.2, "bonded_neighbours_Å": {"W64": "N190 2.17, C147 2.29, C148 2.40, 10 W at 2.74 to 3.23", "Mo160": "N165 1.76, N179 1.76, N199 1.97", "N190": "C191 1.44, C189 1.47, W64 2.17, W84 2.39"}, "bader_charges_e": {"W64": 0.63, "Mo160": 1.86, "N190": -1.22}, "moments_muB": {"cell": -0.97, "W64": 0.0, "Mo160": -0.86, "N190": 0.0}, "work_function_eV": 3.07, "dipole_e_Å": 1.62}], "positions_Å": {"the reaction's top": "W64 2.36 3.81 13.01; W84 2.54 1.07 12.64; Mo160 2.35 2.96 18.09; C161 3.73 1.46 21.21; C162 4.56 1.82 19.97; C163 5.46 0.64 19.59; C164 5.41 3.06 20.24; N165 3.64 2.09 18.89; H166 3.15 0.56 21.03; H167 3.05 2.27 21.46; H168 4.40 1.28 22.06; H169 6.04 0.87 18.69; H170 6.15 0.42 20.40; H171 4.86 -0.25 19.39; H172 4.77 3.90 20.53; H173 5.96 3.35 19.34; H174 6.12 2.87 21.04; C175 0.65 6.45 19.30; C176 1.88 5.63 19.73; C177 3.15 6.49 19.63; C178 1.70 5.12 21.16; N179 2.00 4.49 18.85; H180 0.76 6.79 18.27; H181 -0.25 5.84 19.37; H182 0.54 7.32 19.94; H183 4.03 5.91 19.90; H184 3.28 6.86 18.61; H185 3.06 7.35 20.30; H186 0.83 4.46 21.22; H187 1.55 5.96 21.84; H188 2.58 4.56 21.48; C189 3.80 3.55 15.97; N190 2.68 3.20 15.16; C191 2.32 1.83 15.33; H192 4.42 4.32 15.50; H193 3.58 4.11 16.95; H194 4.45 2.71 16.22; H195 1.27 1.64 15.17; H196 2.61 1.41 16.31; H197 2.93 1.11 14.67; C198 0.80 0.52 18.99; N199 0.78 1.90 18.55; C200 -0.51 2.51 18.85; H201 1.77 0.06 18.78; H202 0.03 -0.07 18.48; H203 0.60 0.46 20.07; H204 -0.74 2.41 19.92; H205 -1.30 2.02 18.28; H206 -0.50 3.57 18.59"}, "notes_on_the_results": {"doubts": ["Its product has a MoC₁₀H₂₄N₃ with no bond to the face or the layer. Whether that would stay wasn't calculated."]}}, {"sort": "scission of its Mo–NtBu bond", "equation": "Mo(NtBu)₂(NMe₂)₂ → Mo(NtBu)(NMe₂)₂* + NtBu*"}], "not_searched": ["No attack on the inhibitor was searched, since none of the usual sorts suits it and this precursor.", "The clean face's reaction Mo(NtBu)₂(NMe₂)₂ → C₁₂H₂₉MoN₄* + H*, by C–H scission wasn't searched here."], "rates": {"celsius": [150, 250, 350], "gas_pressure_Pa": 10, "log10_collisions_with_a_site_per_second": [4.2, 4.1, 4.1], "the_whole_molecule": {"vibrations": "estimated", "entropy_of_adsorption_J_per_mol_K_at_250_C_and_1_bar": -226, "desorption": {"log10_prefactor_per_second_at_250_C": 19.7, "arrhenius_activation_energy_eV_at_250_C": {"r²SCAN+rVV10": 0.74, "optB88-vdW": 0.97}, "log10_rate_constant_per_second": {"r²SCAN+rVV10": [10.9, 12.6, "at once"], "rev-vdW-DF2": [12.5, "at once", "at once"], "optB88-vdW": [8.2, 10.4, 11.9], "spread": [4.3, null, null]}}, "log10_share_of_sites_taken_if_it_did_not_react": {"r²SCAN+rVV10": [-6.7, -8.5, -9.6], "rev-vdW-DF2": [-8.3, -9.8, -10.7], "optB88-vdW": [-4.0, -6.3, -7.8], "spread": [4.3, 3.5, 2.9]}}, "reactions": [{"equation": "Mo(NtBu)₂(NMe₂)₂ → Mo(NtBu)₂(NMe₂)* + NMe₂*", "note": "By r²SCAN+rVV10 at 250 °C its product mostly falls back, so its rate rests on the assumed further step, and would be higher if that is quicker.", "vibrations": "estimated", "over_its_transition_state_from_the_bound_molecule": {"log10_prefactor_per_second_at_250_C": 10.6, "arrhenius_activation_energy_eV_at_250_C": {"r²SCAN+rVV10": 3.97, "rev-vdW-DF2": 3.98, "optB88-vdW": 4.07}, "log10_rate_constant_per_second": {"r²SCAN+rVV10": [-36.7, -27.6, -21.5], "rev-vdW-DF2": [-36.8, -27.8, -21.6], "optB88-vdW": [-37.9, -28.6, -22.3], "spread": [1.2, 1.0, 0.8]}}, "log10_reverse_rate_constant_per_second": {"r²SCAN+rVV10": [0.0, 2.2, 3.8], "rev-vdW-DF2": [1.4, 3.4, 4.7], "optB88-vdW": [1.7, 3.6, 4.9], "spread": [1.7, 1.4, 1.1]}, "log10_rate_of_first_reaching_its_product_per_site_per_second": {"r²SCAN+rVV10": [-43.4, -36.1, -31.1], "rev-vdW-DF2": [-45.1, -37.5, -32.3], "optB88-vdW": [-41.9, -34.9, -30.1], "spread": [3.2, 2.6, 2.2]}, "log10_rate_per_site_per_second_if_it_were_the_only_reaction": {"r²SCAN+rVV10": [-43.6, -38.3, -34.9], "rev-vdW-DF2": [-46.5, -40.9, -37.1], "optB88-vdW": [-43.6, -38.5, -35.1], "spread": [2.9, 2.6, 2.2]}}, {"equation": "Mo(NtBu)₂(NMe₂)₂ → Mo(NtBu)(NMe₂)₂* + NtBu*"}]}}, "on_the_layer_with_one_molecule_missing": {"the_layer_alone": {"room_above_the_roomiest_site_Å": 3.5, "work_function_eV": 3.66, "dipole_e_Å": 1.14}, "binding": {"value": {"quantity": "adsorption energy of the whole precursor, which is negative where it binds", "eV": {"r²SCAN+rVV10": -0.94, "optB88-vdW": -1.16, "rev-vdW-DF2": -0.78}, "agreement": "The slab's 3 methods with dispersion agree on the sign, and span 0.38 eV, or 40% of r²SCAN+rVV10's value."}, "held_by": "no bond or hydrogen bond, going by distances", "shortest_distances_Å": {"its Mo to an inhibitor's H": 3.27}, "height_of_its_Mo_above_the_undisturbed_layer's_highest_heavy_atom_Å": 2.7, "bader_charge_of_the_bound_molecule_e": 0.0}, "reactions": [{"sort": "scission of its Mo–NMe₂ bond", "equation": "Mo(NtBu)₂(NMe₂)₂ → Mo(NtBu)₂(NMe₂)* + NMe₂*, where the product has changes beyond this equation (1 C–H bond parted)", "outcome": "DFT converged a saddle, which in the learned potential leads from the whole precursor to the products.", "doubts": ["Its way in between the inhibitors wasn't followed all the way from the gas, and may have a higher point.", "Some of these results are doubtful; see the notes after them."], "values": [{"quantity": "energy of the saddle, from the layer and the gas apart", "eV": {"r²SCAN+rVV10": 3.14, "optB88-vdW": 2.88, "rev-vdW-DF2": 3.21}, "agreement": "The slab's 3 methods with dispersion agree on the sign, and span 0.33 eV, or 11% of r²SCAN+rVV10's value."}, {"quantity": "barrier, from the bound precursor to the saddle", "eV": {"r²SCAN+rVV10": 4.08, "optB88-vdW": 4.03, "rev-vdW-DF2": 3.99}, "agreement": "The slab's 3 methods with dispersion span 0.09 eV, or 2% of r²SCAN+rVV10's value."}, {"quantity": "that top less the same reaction's on the clean face, each from its own reactants apart, in its own cell and at its own best site, which needn't be the same one", "eV": {"r²SCAN+rVV10": 8.58, "optB88-vdW": 7.67, "rev-vdW-DF2": 7.96}, "agreement": "The slab's 3 methods with dispersion agree on the sign, and span 0.91 eV, or 11% of r²SCAN+rVV10's value."}, {"quantity": "reaction energy with all the products on the surface, from the layer and the gas apart", "eV": {"r²SCAN+rVV10": -0.11, "optB88-vdW": -0.13, "rev-vdW-DF2": 0.12}, "agreement": "The slab's 3 methods with dispersion disagree on the sign, and span 0.25 eV, or 227% of r²SCAN+rVV10's value."}], "states": [{"state": "the reaction's top", "energy_eV": 3.14, "lengths_Å": {"Mo145–N184": 2.98, "N184–W64": 3.35}, "height_of_its_Mo_above_the_undisturbed_layer's_highest_heavy_atom_Å": 0.9, "bonded_neighbours_Å": {"W64": "C132 2.25, C133 2.59, 10 W at 2.71 to 3.20", "Mo145": "N164 1.74, N150 1.75, N175 1.98, H189 2.09", "N184": "C185 1.44, C183 1.46, W84 2.20"}, "bader_charges_e": {"W64": 0.3, "Mo145": 2.09, "N184": -1.17}, "work_function_eV": 2.7, "dipole_e_Å": 1.92}, {"state": "the products on the surface", "energy_eV": -0.11, "lengths_Å": {"Mo145–N184": 4.71, "N184–W64": 3.37}, "height_of_its_Mo_above_the_undisturbed_layer's_highest_heavy_atom_Å": 1.8, "bonded_neighbours_Å": {"W64": "C132 2.30, C133 2.36, 10 W at 2.65 to 3.18", "Mo145": "H189 1.71, N164 1.75, N150 1.75, N175 1.96", "N184": "C185 1.45, C183 1.46, W84 2.08, W68 2.24"}, "bader_charges_e": {"W64": 0.3, "Mo145": 2.09, "N184": -1.22}, "work_function_eV": 3.14, "dipole_e_Å": 1.56}], "positions_Å": {"the reaction's top": "W64 2.28 3.84 12.72; W84 2.54 1.12 13.01; Mo145 2.47 0.06 17.72; C146 5.59 1.87 19.27; C147 4.09 2.02 19.56; C148 3.71 3.51 19.55; C149 3.76 1.40 20.92; N150 3.32 1.34 18.56; H151 5.84 2.35 18.33; H152 5.86 0.81 19.20; H153 6.18 2.33 20.06; H154 2.64 3.63 19.75; H155 4.27 4.04 20.32; H156 3.94 3.96 18.59; H157 4.01 0.33 20.92; H158 2.69 1.50 21.13; H159 4.32 1.89 21.72; C160 5.32 -2.09 19.09; C161 3.96 -2.59 18.59; C162 4.11 -3.59 17.44; C163 3.20 -3.25 19.75; N164 3.18 -1.49 18.11; H165 5.82 -1.54 18.30; H166 5.19 -1.44 19.95; H167 5.95 -2.94 19.38; H168 3.13 -3.97 17.14; H169 4.56 -3.11 16.57; H170 4.74 -4.43 17.74; H171 3.01 -2.53 20.55; H172 3.79 -4.08 20.15; H173 2.24 -3.65 19.41; C174 0.25 -1.18 19.41; N175 0.76 -0.02 18.72; C176 0.15 1.20 19.20; H177 -0.85 -1.17 19.40; H178 0.59 -2.09 18.94; H179 0.57 -1.19 20.47; H180 -0.94 1.16 19.07; H181 0.53 2.07 18.66; H182 0.35 1.35 20.27; C183 3.50 2.61 15.63; N184 2.59 1.56 15.16; C185 1.35 1.80 15.85; H186 4.50 2.45 15.27; H187 3.52 2.65 16.72; H188 3.19 3.59 15.24; H189 1.01 1.00 16.56; H190 0.51 1.83 15.16; H191 1.39 2.72 16.43"}, "notes_on_the_results": {"doubts": ["Its product is a neutral MoC₁₀H₂₅N₃ with no bond to the face or the layer, which could desorb. That wasn't calculated, so its rate isn't that of anything's staying, and leaves out any escape before that product falls back.", "The search moved inhibitors by up to 1.6 Å across the face, and the energies include that. No barrier to those moves was calculated, so the layer may block more than this shows.", "Bonds that the equation doesn't show have changed in the products on the surface (C185–H189 parted), and its energy includes that."]}}, {"sort": "scission of its Mo–NtBu bond", "equation": "Mo(NtBu)₂(NMe₂)₂ → Mo(NtBu)(NMe₂)₂* + NtBu*"}], "not_searched": ["No attack on the inhibitor was searched, since none of the usual sorts suits it and this precursor.", "The clean face's reaction Mo(NtBu)₂(NMe₂)₂ → C₁₂H₂₉MoN₄* + H*, by C–H scission wasn't searched here."], "rates": {"celsius": [150, 250, 350], "gas_pressure_Pa": 10, "log10_collisions_with_a_site_per_second": [4.2, 4.1, 4.1], "the_whole_molecule": {"vibrations": "estimated", "entropy_of_adsorption_J_per_mol_K_at_250_C_and_1_bar": -226, "desorption": {"log10_prefactor_per_second_at_250_C": 19.7, "arrhenius_activation_energy_eV_at_250_C": {"r²SCAN+rVV10": 0.83, "optB88-vdW": 1.04}, "log10_rate_constant_per_second": {"r²SCAN+rVV10": [9.9, 11.8, 13.0], "rev-vdW-DF2": [11.8, "at once", "at once"], "optB88-vdW": [7.3, 9.7, 11.3], "spread": [4.5, null, null]}}, "log10_share_of_sites_taken_if_it_did_not_react": {"r²SCAN+rVV10": [-5.7, -7.7, -9.0], "rev-vdW-DF2": [-7.6, -9.2, -10.2], "optB88-vdW": [-3.1, -5.6, -7.2], "spread": [4.5, 3.6, 3.0]}}, "reactions": [{"equation": "Mo(NtBu)₂(NMe₂)₂ → Mo(NtBu)₂(NMe₂)* + NMe₂*, where the product has changes beyond this equation (1 C–H bond parted)", "vibrations": "estimated", "over_its_transition_state_from_the_bound_molecule": {"log10_prefactor_per_second_at_250_C": 10.7, "arrhenius_activation_energy_eV_at_250_C": {"r²SCAN+rVV10": 3.95, "rev-vdW-DF2": 3.86, "optB88-vdW": 3.9}, "log10_rate_constant_per_second": {"r²SCAN+rVV10": [-36.3, -27.4, -21.2], "rev-vdW-DF2": [-35.3, -26.5, -20.5], "optB88-vdW": [-35.8, -26.9, -20.9], "spread": [1.0, 0.9, 0.7]}}, "log10_reverse_rate_constant_per_second": {"r²SCAN+rVV10": [-29.1, -21.4, -16.1], "rev-vdW-DF2": [-27.1, -19.8, -14.8], "optB88-vdW": [-26.1, -19.0, -14.1], "spread": [3.0, 2.4, 2.0]}, "log10_chance_that_a_colliding_molecule_reacts_before_it_leaves": {"r²SCAN+rVV10": [-46.2, -39.1, -34.3], "rev-vdW-DF2": [-47.0, -39.8, -34.8], "optB88-vdW": [-43.0, -36.6, -32.1], "spread": [4.0, 3.2, 2.7]}, "log10_rate_per_site_per_second_if_it_were_the_only_reaction": {"r²SCAN+rVV10": [-42.0, -35.0, -30.2], "rev-vdW-DF2": [-42.9, -35.7, -30.8], "optB88-vdW": [-38.9, -32.4, -28.0], "spread": [4.0, 3.3, 2.8]}}, {"equation": "Mo(NtBu)₂(NMe₂)₂ → Mo(NtBu)(NMe₂)₂* + NtBu*"}]}}, "run_times": ["annealing of the layer with the learned potential PET-MAD and D3(BJ), 2 runs (144 to 159 atoms): 554 to 580 s each on 16 vCPUs (AMD EPYC).", "search for the precursor's poses on the layer with the learned potential PET-MAD and D3(BJ), 2 runs (191 to 206 atoms): 1,021 to 1,268 s each on 16 vCPUs (AMD EPYC).", "search for the precursor's reaction in the layer with the learned potential PET-MAD and D3(BJ), 4 runs (191 to 206 atoms): 1,719 to 3,642 s each on 16 vCPUs (AMD EPYC, Intel Xeon).", "r²SCAN+rVV10 relaxation of a molecule in the DFT code, with the learned potential PET-MAD choosing the steps (47 atoms): 48 s on 16 vCPUs (AMD EPYC).", "r²SCAN+rVV10 single point of a molecule in the DFT code, with a search for lower electronic states (47 atoms): 57 s on 16 vCPUs (AMD EPYC).", "r²SCAN+rVV10 relaxation, with the learned potential PET-MAD choosing the steps, 10 runs (144 to 206 atoms): 75 to 2,764 s each on 16 vCPUs (AMD EPYC, Intel Xeon).", "anneals by molecular dynamics, and relaxations with a learned potential, and not DFT, 6 runs (191 to 206 atoms): 173 to 311 s each on one shared H100.", "r²SCAN+rVV10 single point, with a search for lower electronic states, 10 runs (144 to 206 atoms): 943 to 6,379 s each on 16 vCPUs (AMD EPYC, Intel Xeon).", "r²SCAN+rVV10 search for a saddle in the DFT code, with the learned potential PET-MAD choosing the steps, 3 runs (191 to 206 atoms): 473 to 845 s each on 16 vCPUs (AMD EPYC).", "r²SCAN+rVV10 relaxation, with the learned potential PET-MAD choosing the steps (206 atoms): 486 s on 32 vCPUs (AMD EPYC).", "r²SCAN+rVV10 single point, with a search for lower electronic states (206 atoms): 825 s on 32 vCPUs (Intel Xeon).", "r²SCAN+rVV10 held relaxation, with the learned potential PET-MAD choosing the steps, 2 runs (191 to 206 atoms): 290 to 305 s each on 16 vCPUs (AMD EPYC).", "rev-vdW-DF2 single point, with a search for lower electronic states, 8 runs (144 to 206 atoms): 534 to 2,323 s each on 16 vCPUs (AMD EPYC, Intel Xeon).", "optB88-vdW single point, with a search for lower electronic states, 8 runs (144 to 206 atoms): 429 to 2,915 s each on 16 vCPUs (AMD EPYC, Intel Xeon).", "rev-vdW-DF2 single point of a molecule in the DFT code, with a search for lower electronic states (47 atoms): 36 s on 16 vCPUs (AMD EPYC).", "optB88-vdW single point of a molecule in the DFT code, with a search for lower electronic states (47 atoms): 43 s on 16 vCPUs (AMD EPYC).", "rev-vdW-DF2 single point, with a search for lower electronic states, 2 runs (206 atoms): 449 to 507 s each on 32 vCPUs (AMD EPYC, Intel Xeon).", "optB88-vdW single point, with a search for lower electronic states, 2 runs (206 atoms): 375 to 761 s each on 32 vCPUs (Intel Xeon)."]}